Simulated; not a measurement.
{"material": "amorphous B₀.₉Nb₀.₁O₁.₆ on GaN", "family": "amorphous insulators on GaN and silicon carbide", "design": {"channel": "GaN", "host": "B", "guest": "Nb", "share": 0.1, "nitrogen": 0}, "what": "one periodic stack of amorphous B₀.₉Nb₀.₁O₁.₆ and GaN(0001), with two interfaces", "formula": "Ga120Nb5B45H18N120O89", "method": "Quenched from the melt with the learned potential PET-MAD, and partly relaxed in r²SCAN with the channel's inner planes held. The barriers use this stack's line-up, HSE06 edges for the channel, and dielectric-dependent PBE0 edges for the vibrating glass. The channel is two mirrored halves, whose backs are capped with hydrogen and face each other across a gap.", "check_against_measurements": {"summary": "Barriers for holes were compared with 18 photoemission values from three groups, mostly of simple oxides on GaN. A change of insulator within one group's values was 0.63 eV off, against 1.03 eV for predicting no change, but among the metal oxides alone it was hardly better than predicting no change. Barriers for electrons failed the same check (1.6 eV off, no better than no change), and oxynitrides, the interface's own dipole and the other properties are unchecked.", "properties": {"barrier for holes": {"bar": "missed, with an error in a change of 0.63 eV, where 0.5 was allowed and predicting no change gives 1.03", "least_change_taken_as_resolved": "0.65 eV"}}, "failed": {"barrier for electrons": "an error in a change of 1.63 eV, against a bar of 0.50 and 1.60 for predicting no change"}}, "known_limit": "Against 12 measured cases on GaN and SiC, ten of this method's conduction edges were within about 0.8 eV, as often high as low. MgO's was about 3 eV too low, and that of an oxide of Al and Ti 1.5 eV too high. So a change in the barrier for electrons between insulators was no better than predicting none.", "caveats": ["By our own rule, a cell is partly crystallised if its cations' strongest Bragg peak is over half a perfect crystal's. Glassy ones have 0.15 to 0.4 of it, and some lie between.", "The hybrid's gaps of these glasses can miss those of real films by about 2 eV either way. Silica's is 9.9 eV against a measured 8.9 (Afanas'ev and Stesmans, 2000), and MgO's barriers on GaN are 2.3 eV for holes and 0.1 for electrons, against a measured 1.2 and 2.8 (Supardan and colleagues, 2019)."], "quench_ps": 13.8, "partly_crystallised": false, "strongest_bragg_peak_of_the_cations": 0.133, "barriers_ev": {"electrons": 2.276, "holes": 2.534}, "r2scan_gap_at_one_k_point_ev": 2.243, "largest_force_left_ev_angstrom": 0.116, "structure_from_learned_potential": {"lattice_angstrom": [[9.567, 5.524, 0.0], [-9.567, 5.524, 0.0], [0.0, 0.0, 49.88]], "sites_fractional": [["Ga", 0.9966, 0.5033, 0.5583], ["Ga", 0.1655, 0.8348, 0.5607], ["Ga", 0.9941, 0.996, 0.5635], ["Ga", 0.1676, 0.3322, 0.5595], ["Ga", 0.3282, 0.6651, 0.5619], ["Ga", 0.3272, 0.1558, 0.5634], ["Ga", 0.4913, 0.4919, 0.5641], ["Ga", 0.6621, 0.8328, 0.5631], ["Ga", 0.4988, 0.9956, 0.5626], ["Ga", 0.6694, 0.3326, 0.563], ["Ga", 0.8289, 0.6648, 0.562], ["Ga", 0.8412, 0.1706, 0.5631], ["N", 0.1659, 0.6694, 0.5483], ["N", 0.3335, 0.997, 0.5486], ["N", 0.163, 0.1621, 0.5498], ["N", 0.332, 0.5011, 0.5491], ["N", 0.4944, 0.8283, 0.5493], ["N", 0.4966, 0.3261, 0.5515], ["N", 0.6587, 0.6622, 0.5511], ["N", 0.8308, 0.9993, 0.55], ["N", 0.6695, 0.1644, 0.5511], ["N", 0.8283, 0.499, 0.547], ["N", 0.997, 0.8313, 0.5495], ["N", 0.0027, 0.338, 0.5485], ["Ga", 0.1674, 0.6677, 0.5096], ["Ga", 0.3338, 1.0, 0.5101], ["Ga", 0.1661, 0.1649, 0.5106], ["Ga", 0.334, 0.501, 0.5102], ["Ga", 0.4994, 0.8329, 0.5105], ["Ga", 0.4998, 0.3323, 0.5114], ["Ga", 0.6652, 0.666, 0.5113], ["Ga", 0.8331, 0.9998, 0.5109], ["Ga", 0.6673, 0.1665, 0.5112], ["Ga", 0.832, 0.5, 0.5093], ["Ga", 0.9993, 0.8329, 0.5104], ["Ga", 0.9999, 0.3334, 0.5097], ["N", 0.0, 0.5, 0.4976], ["N", 0.1667, 0.8333, 0.4976], ["N", 0.0, 0.0, 0.4976], ["N", 0.1667, 0.3333, 0.4976], ["N", 0.3333, 0.6667, 0.4976], ["N", 0.3333, 0.1667, 0.4976], ["N", 0.5, 0.5, 0.4976], ["N", 0.6667, 0.8333, 0.4976], ["N", 0.5, 0.0, 0.4976], ["N", 0.6667, 0.3333, 0.4976], ["N", 0.8333, 0.6667, 0.4976], ["N", 0.8333, 0.1667, 0.4976], ["Ga", 0.0, 0.5, 0.4584], ["Ga", 0.1667, 0.8333, 0.4584], ["Ga", 0.0, 0.0, 0.4584], ["Ga", 0.1667, 0.3333, 0.4584], ["Ga", 0.3333, 0.6667, 0.4584], ["Ga", 0.3333, 0.1667, 0.4584], ["Ga", 0.5, 0.5, 0.4584], ["Ga", 0.6667, 0.8333, 0.4584], ["Ga", 0.5, 0.0, 0.4584], ["Ga", 0.6667, 0.3333, 0.4584], ["Ga", 0.8333, 0.6667, 0.4584], ["Ga", 0.8333, 0.1667, 0.4584], ["N", 0.1667, 0.6667, 0.4455], ["N", 0.3333, 1.0, 0.4455], ["N", 0.1667, 0.1667, 0.4455], ["N", 0.3333, 0.5, 0.4455], ["N", 0.5, 0.8333, 0.4455], ["N", 0.5, 0.3333, 0.4455], ["N", 0.6667, 0.6667, 0.4455], ["N", 0.8333, 1.0, 0.4455], ["N", 0.6667, 0.1667, 0.4455], ["N", 0.8333, 0.5, 0.4455], ["N", 0.0, 0.8333, 0.4455], ["N", 1.0, 0.3333, 0.4455], ["Ga", 0.1667, 0.6667, 0.4063], ["Ga", 0.3333, 1.0, 0.4063], ["Ga", 0.1667, 0.1667, 0.4063], ["Ga", 0.3333, 0.5, 0.4063], ["Ga", 0.5, 0.8333, 0.4063], ["Ga", 0.5, 0.3333, 0.4063], ["Ga", 0.6667, 0.6667, 0.4063], ["Ga", 0.8333, 1.0, 0.4063], ["Ga", 0.6667, 0.1667, 0.4063], ["Ga", 0.8333, 0.5, 0.4063], ["Ga", 0.0, 0.8333, 0.4063], ["Ga", 1.0, 0.3333, 0.4063], ["N", 0.0, 0.5, 0.3935], ["N", 0.1667, 0.8333, 0.3935], ["N", 0.0, 0.0, 0.3935], ["N", 0.1667, 0.3333, 0.3935], ["N", 0.3333, 0.6667, 0.3935], ["N", 0.3333, 0.1667, 0.3935], ["N", 0.5, 0.5, 0.3935], ["N", 0.6667, 0.8333, 0.3935], ["N", 0.5, 0.0, 0.3935], ["N", 0.6667, 0.3333, 0.3935], ["N", 0.8333, 0.6667, 0.3935], ["N", 0.8333, 0.1667, 0.3935], ["Ga", 0.0, 0.5, 0.3542], ["Ga", 0.1667, 0.8333, 0.3542], ["Ga", 0.0, 0.0, 0.3542], ["Ga", 0.1667, 0.3333, 0.3542], ["Ga", 0.3333, 0.6667, 0.3542], ["Ga", 0.3333, 0.1667, 0.3542], ["Ga", 0.5, 0.5, 0.3542], ["Ga", 0.6667, 0.8333, 0.3542], ["Ga", 0.5, 0.0, 0.3542], ["Ga", 0.6667, 0.3333, 0.3542], ["Ga", 0.8333, 0.6667, 0.3542], ["Ga", 0.8333, 0.1667, 0.3542], ["N", 0.1667, 0.6667, 0.3414], ["N", 0.3333, 1.0, 0.3414], ["N", 0.1667, 0.1667, 0.3414], ["N", 0.3333, 0.5, 0.3414], ["N", 0.5, 0.8333, 0.3414], ["N", 0.5, 0.3333, 0.3414], ["N", 0.6667, 0.6667, 0.3414], ["N", 0.8333, 1.0, 0.3414], ["N", 0.6667, 0.1667, 0.3414], ["N", 0.8333, 0.5, 0.3414], ["N", 0.0, 0.8333, 0.3414], ["N", 1.0, 0.3333, 0.3414], ["H", 0.3333, 1.0, 0.3209], ["H", 0.1667, 0.1667, 0.3209], ["H", 0.3333, 0.5, 0.3209], ["H", 0.5, 0.8333, 0.3209], ["H", 0.6667, 0.6667, 0.3209], ["H", 0.6667, 0.1667, 0.3209], ["H", 0.8333, 0.5, 0.3209], ["H", 0.0, 0.8333, 0.3209], ["H", 1.0, 0.3333, 0.3209], ["Ga", 0.9948, 0.4993, 0.001], ["Ga", 0.1646, 0.8294, 0.0017], ["Ga", 0.9974, 0.0008, 0.0004], ["Ga", 0.1679, 0.3403, 0.9985], ["Ga", 0.3313, 0.6614, 0.9993], ["Ga", 0.3256, 0.1606, 0.9982], ["Ga", 0.5008, 0.4962, 0.9997], ["Ga", 0.6645, 0.8344, 0.0008], ["Ga", 0.5028, 0.9959, 0.9992], ["Ga", 0.6646, 0.336, 0.0024], ["Ga", 0.8339, 0.6701, 0.0012], ["Ga", 0.8371, 0.1677, 0.0007], ["N", 0.1643, 0.663, 0.0129], ["N", 0.3358, 0.9986, 0.0118], ["N", 0.1644, 0.1699, 0.0117], ["N", 0.338, 0.4993, 0.013], ["N", 0.4963, 0.8285, 0.0131], ["N", 0.4928, 0.325, 0.0126], ["N", 0.6646, 0.667, 0.0126], ["N", 0.8309, 0.9986, 0.0137], ["N", 0.6678, 0.1684, 0.0119], ["N", 0.8297, 0.503, 0.0142], ["N", 1.0, 0.8345, 0.0139], ["N", 0.0002, 0.3358, 0.0133], ["Ga", 0.1667, 0.6659, 0.052], ["Ga", 0.3344, 0.0005, 0.0515], ["Ga", 0.1667, 0.1679, 0.0513], ["Ga", 0.3339, 0.4999, 0.0517], ["Ga", 0.4991, 0.8322, 0.052], ["Ga", 0.4982, 0.332, 0.052], ["Ga", 0.666, 0.6666, 0.0519], ["Ga", 0.8333, 0.9996, 0.0523], ["Ga", 0.667, 0.1665, 0.0518], ["Ga", 0.8335, 0.501, 0.0528], ["Ga", 0.9999, 0.8336, 0.0525], ["Ga", 0.0008, 0.3337, 0.052], ["N", 0.0, 0.5, 0.0649], ["N", 0.1667, 0.8333, 0.0649], ["N", 0.0, 0.0, 0.0649], ["N", 0.1667, 0.3333, 0.0649], ["N", 0.3333, 0.6667, 0.0649], ["N", 0.3333, 0.1667, 0.0649], ["N", 0.5, 0.5, 0.0649], ["N", 0.6667, 0.8333, 0.0649], ["N", 0.5, 0.0, 0.0649], ["N", 0.6667, 0.3333, 0.0649], ["N", 0.8333, 0.6667, 0.0649], ["N", 0.8333, 0.1667, 0.0649], ["Ga", 0.0, 0.5, 0.1041], ["Ga", 0.1667, 0.8333, 0.1041], ["Ga", 0.0, 0.0, 0.1041], ["Ga", 0.1667, 0.3333, 0.1041], ["Ga", 0.3333, 0.6667, 0.1041], ["Ga", 0.3333, 0.1667, 0.1041], ["Ga", 0.5, 0.5, 0.1041], ["Ga", 0.6667, 0.8333, 0.1041], ["Ga", 0.5, 0.0, 0.1041], ["Ga", 0.6667, 0.3333, 0.1041], ["Ga", 0.8333, 0.6667, 0.1041], ["Ga", 0.8333, 0.1667, 0.1041], ["N", 0.1667, 0.6667, 0.117], ["N", 0.3333, 1.0, 0.117], ["N", 0.1667, 0.1667, 0.117], ["N", 0.3333, 0.5, 0.117], ["N", 0.5, 0.8333, 0.117], ["N", 0.5, 0.3333, 0.117], ["N", 0.6667, 0.6667, 0.117], ["N", 0.8333, 1.0, 0.117], ["N", 0.6667, 0.1667, 0.117], ["N", 0.8333, 0.5, 0.117], ["N", 0.0, 0.8333, 0.117], ["N", 1.0, 0.3333, 0.117], ["Ga", 0.1667, 0.6667, 0.1562], ["Ga", 0.3333, 1.0, 0.1562], ["Ga", 0.1667, 0.1667, 0.1562], ["Ga", 0.3333, 0.5, 0.1562], ["Ga", 0.5, 0.8333, 0.1562], ["Ga", 0.5, 0.3333, 0.1562], ["Ga", 0.6667, 0.6667, 0.1562], ["Ga", 0.8333, 1.0, 0.1562], ["Ga", 0.6667, 0.1667, 0.1562], ["Ga", 0.8333, 0.5, 0.1562], ["Ga", 0.0, 0.8333, 0.1562], ["Ga", 1.0, 0.3333, 0.1562], ["N", 0.0, 0.5, 0.169], ["N", 0.1667, 0.8333, 0.169], ["N", 0.0, 0.0, 0.169], ["N", 0.1667, 0.3333, 0.169], ["N", 0.3333, 0.6667, 0.169], ["N", 0.3333, 0.1667, 0.169], ["N", 0.5, 0.5, 0.169], ["N", 0.6667, 0.8333, 0.169], ["N", 0.5, 0.0, 0.169], ["N", 0.6667, 0.3333, 0.169], ["N", 0.8333, 0.6667, 0.169], ["N", 0.8333, 0.1667, 0.169], ["Ga", 0.0, 0.5, 0.2083], ["Ga", 0.1667, 0.8333, 0.2083], ["Ga", 0.0, 0.0, 0.2083], ["Ga", 0.1667, 0.3333, 0.2083], ["Ga", 0.3333, 0.6667, 0.2083], ["Ga", 0.3333, 0.1667, 0.2083], ["Ga", 0.5, 0.5, 0.2083], ["Ga", 0.6667, 0.8333, 0.2083], ["Ga", 0.5, 0.0, 0.2083], ["Ga", 0.6667, 0.3333, 0.2083], ["Ga", 0.8333, 0.6667, 0.2083], ["Ga", 0.8333, 0.1667, 0.2083], ["N", 0.1667, 0.6667, 0.2211], ["N", 0.3333, 1.0, 0.2211], ["N", 0.1667, 0.1667, 0.2211], ["N", 0.3333, 0.5, 0.2211], ["N", 0.5, 0.8333, 0.2211], ["N", 0.5, 0.3333, 0.2211], ["N", 0.6667, 0.6667, 0.2211], ["N", 0.8333, 1.0, 0.2211], ["N", 0.6667, 0.1667, 0.2211], ["N", 0.8333, 0.5, 0.2211], ["N", 0.0, 0.8333, 0.2211], ["N", 1.0, 0.3333, 0.2211], ["H", 0.3333, 1.0, 0.2416], ["H", 0.1667, 0.1667, 0.2416], ["H", 0.3333, 0.5, 0.2416], ["H", 0.5, 0.8333, 0.2416], ["H", 0.6667, 0.6667, 0.2416], ["H", 0.6667, 0.1667, 0.2416], ["H", 0.8333, 0.5, 0.2416], ["H", 0.0, 0.8333, 0.2416], ["H", 1.0, 0.3333, 0.2416], ["B", 0.3036, 0.3759, 0.6123], ["O", 0.9879, 0.5445, 0.6448], ["O", 0.4883, 0.3448, 0.8483], ["O", 0.9318, 0.2335, 0.8615], ["O", 0.2073, 0.0959, 0.6912], ["O", 0.2838, 0.1189, 0.9618], ["O", 0.4442, 0.9176, 0.8966], ["O", 0.6907, 0.383, 0.9638], ["B", 0.5219, 0.5287, 0.7551], ["O", 0.2144, 0.709, 0.9003], ["B", 0.4403, 0.2838, 0.8237], ["Nb", 0.8245, 0.821, 0.9412], ["O", 0.7383, 0.5805, 0.7212], ["Nb", 0.0913, 0.795, 0.8125], ["O", 0.4106, 0.5017, 0.7707], ["B", 0.1806, 0.3414, 0.7349], ["O", 0.3246, 0.3332, 0.6849], ["O", 0.5221, 0.5723, 0.8405], ["O", 0.0199, 0.6828, 0.7343], ["O", 0.0098, 0.4752, 0.8953], ["O", 0.1502, 0.682, 0.6971], ["O", 0.0062, 0.6214, 0.7933], ["B", 0.6118, 0.6844, 0.8258], ["B", 0.6157, 0.4552, 0.7198], ["O", 0.7878, 0.9073, 0.7937], ["B", 0.1684, 0.4281, 0.6929], ["O", 0.2702, 0.9295, 0.7984], ["Nb", 0.1467, 0.6652, 0.6194], ["O", 0.9749, 0.4664, 0.7169], ["O", 0.9807, 0.8824, 0.9194], ["B", 0.8207, 0.3912, 0.9547], ["O", 0.1894, 0.5113, 0.9247], ["B", 0.9081, 0.9142, 0.6223], ["O", 0.6735, 0.127, 0.8913], ["O", 0.3116, 0.6414, 0.9632], ["O", 0.6401, 0.4605, 0.9238], ["O", 0.8858, 0.7862, 0.7454], ["O", 0.7976, 0.2453, 0.7338], ["O", 0.6926, 0.6929, 0.9155], ["O", 0.289, 0.3538, 0.6392], ["B", 0.8767, 0.212, 0.9419], ["O", 0.4867, 0.1354, 0.6823], ["O", 0.8735, 0.1562, 0.9655], ["O", 0.648, 0.6504, 0.7579], ["O", 0.6405, 0.0084, 0.6307], ["O", 0.0722, 0.4506, 0.7938], ["O", 0.0598, 0.2963, 0.6866], ["O", 0.4001, 0.1464, 0.8206], ["O", 0.1076, 0.3315, 0.7576], ["O", 0.8081, 0.6151, 0.5977], ["B", 0.2114, 0.9762, 0.612], ["B", 0.245, 0.2227, 0.7018], ["O", 0.7127, 0.0031, 0.734], ["O", 0.918, 0.2053, 0.5973], ["O", 0.9762, 0.9484, 0.5986], ["B", 0.893, 0.3826, 0.7379], ["O", 0.9426, 0.4825, 0.9654], ["O", 0.6371, 0.9541, 0.9235], ["B", 0.6452, 0.8493, 0.792], ["O", 0.5389, 0.9805, 0.9638], ["B", 0.1334, 0.381, 0.7834], ["B", 0.5343, 0.4789, 0.8568], ["B", 0.9667, 0.4132, 0.6459], ["O", 0.5077, 0.1202, 0.6353], ["O", 0.8992, 0.435, 0.7628], ["B", 0.9926, 0.5018, 0.783], ["B", 0.9208, 0.2482, 0.6814], ["B", 0.6362, 0.5574, 0.9067], ["O", 0.2443, 0.7305, 0.6523], ["O", 0.6371, 0.8453, 0.5983], ["O", 0.8058, 0.2889, 0.9375], ["O", 0.2713, 0.0939, 0.5979], ["B", 0.4826, 0.1778, 0.6565], ["B", 0.1381, 0.5683, 0.9069], ["B", 0.0669, 0.8941, 0.6532], ["B", 0.5404, 0.0347, 0.6213], ["O", 0.1393, 0.8222, 0.9649], ["O", 0.825, 0.133, 0.6951], ["B", 0.4606, 0.092, 0.7493], ["O", 0.7385, 0.3697, 0.5977], ["O", 0.5307, 0.4752, 0.964], ["B", 0.3712, 0.0669, 0.7976], ["B", 0.036, 0.2989, 0.6089], ["O", 0.5823, 0.891, 0.7739], ["B", 0.612, 0.933, 0.9503], ["O", 0.4212, 0.4362, 0.5983], ["O", 0.6071, 0.3558, 0.7029], ["O", 0.2236, 0.3611, 0.7993], ["O", 0.5057, 0.4341, 0.7358], ["O", 0.8156, 0.9529, 0.6309], ["Nb", 0.1541, 0.9589, 0.9429], ["B", 0.3571, 0.4064, 0.7914], ["B", 0.1288, 0.961, 0.6994], ["O", 0.9309, 0.1896, 0.9188], ["B", 0.8402, 0.8409, 0.809], ["O", 0.6778, 0.8614, 0.9622], ["O", 0.8193, 0.6896, 0.9637], ["O", 0.1706, 0.8383, 0.6004], ["B", 0.5121, 0.2148, 0.7046], ["O", 0.4393, 0.3612, 0.8023], ["O", 0.447, 0.2785, 0.6511], ["O", 0.0527, 0.3913, 0.6285], ["O", 0.1771, 0.3873, 0.9634], ["O", 0.4697, 0.9818, 0.5981], ["O", 0.4399, 0.1271, 0.7745], ["B", 0.2277, 0.5145, 0.9511], ["B", 0.3555, 0.3191, 0.6584], ["B", 0.0496, 0.6107, 0.7159], ["O", 0.5858, 0.5163, 0.8819], ["O", 0.2004, 0.2351, 0.7267], ["O", 0.2159, 0.5335, 0.6744], ["O", 0.106, 0.9254, 0.7257], ["O", 0.8791, 0.3114, 0.6631], ["O", 0.221, 0.4555, 0.7183], ["B", 0.758, 0.6726, 0.7416], ["O", 0.1901, 0.9704, 0.6392], ["B", 0.2029, 0.6492, 0.6755], ["O", 0.2563, 0.93, 0.9158], ["B", 0.8332, 0.5077, 0.599], ["Nb", 0.8778, 0.2722, 0.8905], ["B", 0.0052, 0.7978, 0.7346], ["B", 0.3061, 0.848, 0.9043], ["B", 0.6964, 0.9346, 0.6191], ["O", 0.265, 0.6369, 0.5985], ["O", 0.5592, 0.7477, 0.8099], ["O", 0.1035, 0.7663, 0.8456], ["B", 0.6032, 0.9666, 0.7514], ["B", 0.6168, 0.4454, 0.9507], ["O", 0.5038, 0.9993, 0.7441], ["O", 0.9885, 0.9709, 0.964], ["O", 0.7531, 0.7309, 0.8257], ["O", 0.1694, 0.3256, 0.5984], ["B", 0.5822, 0.0044, 0.9035], ["O", 0.9802, 0.546, 0.5947], ["O", 0.9762, 0.8773, 0.8072], ["O", 0.068, 0.8633, 0.6798], ["O", 0.445, 0.1613, 0.7282], ["B", 0.7793, 0.1276, 0.7205], ["O", 0.9416, 0.8454, 0.6415]]}, "structure_after_r2scan": {"lattice_angstrom": [[9.567, 5.524, 0.0], [-9.567, 5.524, 0.0], [0.0, 0.0, 49.88]], "sites_fractional": [["Ga", 0.9982, 0.5048, 0.5586], ["Ga", 0.1666, 0.8374, 0.5609], ["Ga", 0.9946, 0.9965, 0.5642], ["Ga", 0.1682, 0.3325, 0.5602], ["Ga", 0.3292, 0.666, 0.562], ["Ga", 0.329, 0.1586, 0.5631], ["Ga", 0.4929, 0.4938, 0.5639], ["Ga", 0.6631, 0.834, 0.5629], ["Ga", 0.5004, 0.9975, 0.5629], ["Ga", 0.6709, 0.3334, 0.5631], ["Ga", 0.8297, 0.6654, 0.5622], ["Ga", 0.8429, 0.1712, 0.5631], ["N", 0.167, 0.6715, 0.5487], ["N", 0.335, 0.9985, 0.5488], ["N", 0.163, 0.1627, 0.55], ["N", 0.3319, 0.5016, 0.5493], ["N", 0.4952, 0.8297, 0.5494], ["N", 0.4986, 0.3282, 0.5514], ["N", 0.6603, 0.6634, 0.5511], ["N", 0.8322, 0.9998, 0.55], ["N", 0.6712, 0.1656, 0.551], ["N", 0.8302, 0.5004, 0.5472], ["N", 0.9976, 0.8324, 0.5497], ["N", 0.0044, 0.3397, 0.5488], ["Ga", 0.1675, 0.6681, 0.5098], ["Ga", 0.334, 0.0001, 0.5102], ["Ga", 0.1658, 0.165, 0.5107], ["Ga", 0.3338, 0.5009, 0.5103], ["Ga", 0.4994, 0.8331, 0.5106], ["Ga", 0.5, 0.3325, 0.5114], ["Ga", 0.6655, 0.6661, 0.5113], ["Ga", 0.8335, 0.9999, 0.5109], ["Ga", 0.6675, 0.1666, 0.5112], ["Ga", 0.8322, 0.5001, 0.5094], ["Ga", 0.9993, 0.8331, 0.5106], ["Ga", 0.0002, 0.3337, 0.5099], ["N", 0.0, 0.5, 0.4976], ["N", 0.1667, 0.8333, 0.4976], ["N", 0.0, 0.0, 0.4976], ["N", 0.1667, 0.3333, 0.4976], ["N", 0.3333, 0.6667, 0.4976], ["N", 0.3333, 0.1667, 0.4976], ["N", 0.5, 0.5, 0.4976], ["N", 0.6667, 0.8333, 0.4976], ["N", 0.5, 0.0, 0.4976], ["N", 0.6667, 0.3333, 0.4976], ["N", 0.8333, 0.6667, 0.4976], ["N", 0.8333, 0.1667, 0.4976], ["Ga", 0.0, 0.5, 0.4584], ["Ga", 0.1667, 0.8333, 0.4584], ["Ga", 0.0, 0.0, 0.4584], ["Ga", 0.1667, 0.3333, 0.4584], ["Ga", 0.3333, 0.6667, 0.4584], ["Ga", 0.3333, 0.1667, 0.4584], ["Ga", 0.5, 0.5, 0.4584], ["Ga", 0.6667, 0.8333, 0.4584], ["Ga", 0.5, 0.0, 0.4584], ["Ga", 0.6667, 0.3333, 0.4584], ["Ga", 0.8333, 0.6667, 0.4584], ["Ga", 0.8333, 0.1667, 0.4584], ["N", 0.1667, 0.6667, 0.4455], ["N", 0.3333, 1.0, 0.4455], ["N", 0.1667, 0.1667, 0.4455], ["N", 0.3333, 0.5, 0.4455], ["N", 0.5, 0.8333, 0.4455], ["N", 0.5, 0.3333, 0.4455], ["N", 0.6667, 0.6667, 0.4455], ["N", 0.8333, 1.0, 0.4455], ["N", 0.6667, 0.1667, 0.4455], ["N", 0.8333, 0.5, 0.4455], ["N", 0.0, 0.8333, 0.4455], ["N", 1.0, 0.3333, 0.4455], ["Ga", 0.1667, 0.6667, 0.4063], ["Ga", 0.3333, 1.0, 0.4063], ["Ga", 0.1667, 0.1667, 0.4063], ["Ga", 0.3333, 0.5, 0.4063], ["Ga", 0.5, 0.8333, 0.4063], ["Ga", 0.5, 0.3333, 0.4063], ["Ga", 0.6667, 0.6667, 0.4063], ["Ga", 0.8333, 1.0, 0.4063], ["Ga", 0.6667, 0.1667, 0.4063], ["Ga", 0.8333, 0.5, 0.4063], ["Ga", 0.0, 0.8333, 0.4063], ["Ga", 1.0, 0.3333, 0.4063], ["N", 0.0, 0.5, 0.3935], ["N", 0.1667, 0.8333, 0.3935], ["N", 0.0, 0.0, 0.3935], ["N", 0.1667, 0.3333, 0.3935], ["N", 0.3333, 0.6667, 0.3935], ["N", 0.3333, 0.1667, 0.3935], ["N", 0.5, 0.5, 0.3935], ["N", 0.6667, 0.8333, 0.3935], ["N", 0.5, 0.0, 0.3935], ["N", 0.6667, 0.3333, 0.3935], ["N", 0.8333, 0.6667, 0.3935], ["N", 0.8333, 0.1667, 0.3935], ["Ga", 0.0, 0.5, 0.3542], ["Ga", 0.1667, 0.8333, 0.3542], ["Ga", 0.0, 0.0, 0.3542], ["Ga", 0.1667, 0.3333, 0.3542], ["Ga", 0.3333, 0.6667, 0.3542], ["Ga", 0.3333, 0.1667, 0.3542], ["Ga", 0.5, 0.5, 0.3542], ["Ga", 0.6667, 0.8333, 0.3542], ["Ga", 0.5, 0.0, 0.3542], ["Ga", 0.6667, 0.3333, 0.3542], ["Ga", 0.8333, 0.6667, 0.3542], ["Ga", 0.8333, 0.1667, 0.3542], ["N", 0.1667, 0.6667, 0.3414], ["N", 0.3333, 1.0, 0.3414], ["N", 0.1667, 0.1667, 0.3414], ["N", 0.3333, 0.5, 0.3414], ["N", 0.5, 0.8333, 0.3414], ["N", 0.5, 0.3333, 0.3414], ["N", 0.6667, 0.6667, 0.3414], ["N", 0.8333, 1.0, 0.3414], ["N", 0.6667, 0.1667, 0.3414], ["N", 0.8333, 0.5, 0.3414], ["N", 0.0, 0.8333, 0.3414], ["N", 1.0, 0.3333, 0.3414], ["H", 0.3333, 1.0, 0.3209], ["H", 0.1667, 0.1667, 0.3209], ["H", 0.3333, 0.5, 0.3209], ["H", 0.5, 0.8333, 0.3209], ["H", 0.6667, 0.6667, 0.3209], ["H", 0.6667, 0.1667, 0.3209], ["H", 0.8333, 0.5, 0.3209], ["H", 0.0, 0.8333, 0.3209], ["H", 1.0, 0.3333, 0.3209], ["Ga", 0.9955, 0.4995, 0.0009], ["Ga", 0.1658, 0.8301, 0.0018], ["Ga", 0.9995, 0.0014, 0.0006], ["Ga", 0.1693, 0.3403, 0.9985], ["Ga", 0.3317, 0.6611, 0.9991], ["Ga", 0.3272, 0.1606, 0.9983], ["Ga", 0.5017, 0.4965, 0.9996], ["Ga", 0.6656, 0.8347, 0.0008], ["Ga", 0.5041, 0.9961, 0.9991], ["Ga", 0.6659, 0.3366, 0.0024], ["Ga", 0.8351, 0.6712, 0.0013], ["Ga", 0.8388, 0.1687, 0.0006], ["N", 0.1651, 0.6632, 0.0128], ["N", 0.337, 0.9984, 0.0118], ["N", 0.1663, 0.1703, 0.0118], ["N", 0.3391, 0.4997, 0.0131], ["N", 0.4971, 0.8285, 0.013], ["N", 0.4944, 0.3255, 0.0127], ["N", 0.6657, 0.6675, 0.0127], ["N", 0.8325, 0.9996, 0.0135], ["N", 0.669, 0.1689, 0.0119], ["N", 0.8308, 0.5037, 0.0142], ["N", 0.0015, 0.8352, 0.014], ["N", 0.0019, 0.3364, 0.0133], ["Ga", 0.1667, 0.6659, 0.052], ["Ga", 0.3345, 0.0005, 0.0515], ["Ga", 0.1669, 0.168, 0.0513], ["Ga", 0.3341, 0.4999, 0.0517], ["Ga", 0.4991, 0.8321, 0.0519], ["Ga", 0.4982, 0.332, 0.0519], ["Ga", 0.666, 0.6667, 0.0519], ["Ga", 0.8334, 0.9998, 0.0523], ["Ga", 0.667, 0.1665, 0.0517], ["Ga", 0.8336, 0.5011, 0.0528], ["Ga", 1.0, 0.8337, 0.0525], ["Ga", 0.0009, 0.3338, 0.052], ["N", 0.0, 0.5, 0.0649], ["N", 0.1667, 0.8333, 0.0649], ["N", 0.0, 0.0, 0.0649], ["N", 0.1667, 0.3333, 0.0649], ["N", 0.3333, 0.6667, 0.0649], ["N", 0.3333, 0.1667, 0.0649], ["N", 0.5, 0.5, 0.0649], ["N", 0.6667, 0.8333, 0.0649], ["N", 0.5, 0.0, 0.0649], ["N", 0.6667, 0.3333, 0.0649], ["N", 0.8333, 0.6667, 0.0649], ["N", 0.8333, 0.1667, 0.0649], ["Ga", 0.0, 0.5, 0.1041], ["Ga", 0.1667, 0.8333, 0.1041], ["Ga", 0.0, 0.0, 0.1041], ["Ga", 0.1667, 0.3333, 0.1041], ["Ga", 0.3333, 0.6667, 0.1041], ["Ga", 0.3333, 0.1667, 0.1041], ["Ga", 0.5, 0.5, 0.1041], ["Ga", 0.6667, 0.8333, 0.1041], ["Ga", 0.5, 0.0, 0.1041], ["Ga", 0.6667, 0.3333, 0.1041], ["Ga", 0.8333, 0.6667, 0.1041], ["Ga", 0.8333, 0.1667, 0.1041], ["N", 0.1667, 0.6667, 0.117], ["N", 0.3333, 1.0, 0.117], ["N", 0.1667, 0.1667, 0.117], ["N", 0.3333, 0.5, 0.117], ["N", 0.5, 0.8333, 0.117], ["N", 0.5, 0.3333, 0.117], ["N", 0.6667, 0.6667, 0.117], ["N", 0.8333, 1.0, 0.117], ["N", 0.6667, 0.1667, 0.117], ["N", 0.8333, 0.5, 0.117], ["N", 0.0, 0.8333, 0.117], ["N", 1.0, 0.3333, 0.117], ["Ga", 0.1667, 0.6667, 0.1562], ["Ga", 0.3333, 1.0, 0.1562], ["Ga", 0.1667, 0.1667, 0.1562], ["Ga", 0.3333, 0.5, 0.1562], ["Ga", 0.5, 0.8333, 0.1562], ["Ga", 0.5, 0.3333, 0.1562], ["Ga", 0.6667, 0.6667, 0.1562], ["Ga", 0.8333, 1.0, 0.1562], ["Ga", 0.6667, 0.1667, 0.1562], ["Ga", 0.8333, 0.5, 0.1562], ["Ga", 0.0, 0.8333, 0.1562], ["Ga", 1.0, 0.3333, 0.1562], ["N", 0.0, 0.5, 0.169], ["N", 0.1667, 0.8333, 0.169], ["N", 0.0, 0.0, 0.169], ["N", 0.1667, 0.3333, 0.169], ["N", 0.3333, 0.6667, 0.169], ["N", 0.3333, 0.1667, 0.169], ["N", 0.5, 0.5, 0.169], ["N", 0.6667, 0.8333, 0.169], ["N", 0.5, 0.0, 0.169], ["N", 0.6667, 0.3333, 0.169], ["N", 0.8333, 0.6667, 0.169], ["N", 0.8333, 0.1667, 0.169], ["Ga", 0.0, 0.5, 0.2083], ["Ga", 0.1667, 0.8333, 0.2083], ["Ga", 0.0, 0.0, 0.2083], ["Ga", 0.1667, 0.3333, 0.2083], ["Ga", 0.3333, 0.6667, 0.2083], ["Ga", 0.3333, 0.1667, 0.2083], ["Ga", 0.5, 0.5, 0.2083], ["Ga", 0.6667, 0.8333, 0.2083], ["Ga", 0.5, 0.0, 0.2083], ["Ga", 0.6667, 0.3333, 0.2083], ["Ga", 0.8333, 0.6667, 0.2083], ["Ga", 0.8333, 0.1667, 0.2083], ["N", 0.1667, 0.6667, 0.2211], ["N", 0.3333, 1.0, 0.2211], ["N", 0.1667, 0.1667, 0.2211], ["N", 0.3333, 0.5, 0.2211], ["N", 0.5, 0.8333, 0.2211], ["N", 0.5, 0.3333, 0.2211], ["N", 0.6667, 0.6667, 0.2211], ["N", 0.8333, 1.0, 0.2211], ["N", 0.6667, 0.1667, 0.2211], ["N", 0.8333, 0.5, 0.2211], ["N", 0.0, 0.8333, 0.2211], ["N", 1.0, 0.3333, 0.2211], ["H", 0.3333, 1.0, 0.2416], ["H", 0.1667, 0.1667, 0.2416], ["H", 0.3333, 0.5, 0.2416], ["H", 0.5, 0.8333, 0.2416], ["H", 0.6667, 0.6667, 0.2416], ["H", 0.6667, 0.1667, 0.2416], ["H", 0.8333, 0.5, 0.2416], ["H", 0.0, 0.8333, 0.2416], ["H", 1.0, 0.3333, 0.2416], ["B", 0.3111, 0.3827, 0.6128], ["O", 0.008, 0.5485, 0.6449], ["O", 0.5129, 0.37, 0.847], ["O", 0.9399, 0.2278, 0.8621], ["O", 0.2457, 0.1384, 0.6922], ["O", 0.2892, 0.1177, 0.962], ["O", 0.4491, 0.9118, 0.8962], ["O", 0.6925, 0.3836, 0.9638], ["B", 0.5925, 0.5807, 0.7535], ["O", 0.2181, 0.7057, 0.9], ["B", 0.4754, 0.3193, 0.8215], ["Nb", 0.8337, 0.8283, 0.9418], ["O", 0.818, 0.6239, 0.7235], ["Nb", 0.1207, 0.8391, 0.8156], ["O", 0.4786, 0.5523, 0.7685], ["B", 0.2472, 0.4008, 0.7349], ["O", 0.3766, 0.3729, 0.6845], ["O", 0.5297, 0.5933, 0.8429], ["O", 0.0993, 0.7308, 0.7396], ["O", 0.013, 0.4733, 0.8944], ["O", 0.1805, 0.7143, 0.6971], ["O", 0.0464, 0.654, 0.8021], ["B", 0.6202, 0.7079, 0.8289], ["B", 0.6901, 0.5068, 0.7191], ["O", 0.8024, 0.9364, 0.7989], ["B", 0.2112, 0.4681, 0.6932], ["O", 0.2797, 0.967, 0.7948], ["Nb", 0.1538, 0.6773, 0.6192], ["O", 0.0286, 0.5064, 0.7219], ["O", 0.9889, 0.8821, 0.9198], ["B", 0.8216, 0.3913, 0.9543], ["O", 0.1871, 0.5065, 0.9248], ["B", 0.9135, 0.9119, 0.6235], ["O", 0.6773, 0.1218, 0.8904], ["O", 0.3107, 0.6388, 0.9631], ["O", 0.6481, 0.4677, 0.9242], ["O", 0.9601, 0.8316, 0.7478], ["O", 0.8625, 0.2875, 0.7416], ["O", 0.7019, 0.7009, 0.9163], ["O", 0.3033, 0.3651, 0.6398], ["B", 0.8759, 0.2139, 0.9413], ["O", 0.5351, 0.1851, 0.6816], ["O", 0.8711, 0.1589, 0.9652], ["O", 0.7208, 0.6951, 0.7589], ["O", 0.6511, 0.0136, 0.6307], ["O", 0.1402, 0.5063, 0.7961], ["O", 0.1044, 0.3318, 0.6903], ["O", 0.4149, 0.179, 0.8179], ["O", 0.1773, 0.4019, 0.7575], ["O", 0.8144, 0.6173, 0.598], ["B", 0.2192, 0.988, 0.6123], ["B", 0.2972, 0.2688, 0.7025], ["O", 0.7696, 0.045, 0.743], ["O", 0.9241, 0.1977, 0.5968], ["O", 0.9807, 0.9497, 0.5996], ["B", 0.9528, 0.4271, 0.7438], ["O", 0.9435, 0.4786, 0.9654], ["O", 0.6419, 0.9545, 0.9236], ["B", 0.6609, 0.8822, 0.7967], ["O", 0.5406, 0.9792, 0.9638], ["B", 0.2028, 0.4426, 0.7838], ["B", 0.5517, 0.4996, 0.8571], ["B", 0.9838, 0.4161, 0.6485], ["O", 0.5271, 0.1343, 0.6356], ["O", 0.9564, 0.4866, 0.7678], ["B", 0.0483, 0.5489, 0.7883], ["B", 0.9631, 0.2788, 0.6874], ["B", 0.6495, 0.5671, 0.9072], ["O", 0.2552, 0.7548, 0.6512], ["O", 0.6393, 0.8471, 0.5981], ["O", 0.8062, 0.2913, 0.9364], ["O", 0.2789, 0.1043, 0.5979], ["B", 0.5158, 0.2088, 0.6555], ["B", 0.1402, 0.5653, 0.9065], ["B", 0.0846, 0.9165, 0.6548], ["B", 0.5533, 0.0445, 0.6214], ["O", 0.1406, 0.8213, 0.9649], ["O", 0.8762, 0.1669, 0.703], ["B", 0.5099, 0.138, 0.7484], ["O", 0.7439, 0.3714, 0.5975], ["O", 0.532, 0.4749, 0.9641], ["B", 0.389, 0.1008, 0.7949], ["B", 0.038, 0.2908, 0.6098], ["O", 0.6028, 0.931, 0.7786], ["B", 0.6153, 0.9331, 0.9504], ["O", 0.4276, 0.4459, 0.5984], ["O", 0.6774, 0.4051, 0.7022], ["O", 0.2949, 0.4202, 0.7984], ["O", 0.5761, 0.4937, 0.7327], ["O", 0.8123, 0.9383, 0.6319], ["Nb", 0.1623, 0.959, 0.9426], ["B", 0.4251, 0.459, 0.7893], ["B", 0.1727, 0.0037, 0.7004], ["O", 0.9322, 0.1902, 0.9188], ["B", 0.8516, 0.8648, 0.8137], ["O", 0.6815, 0.8629, 0.9626], ["O", 0.8228, 0.6931, 0.9641], ["O", 0.1749, 0.8485, 0.6007], ["B", 0.5727, 0.267, 0.7037], ["O", 0.5035, 0.4089, 0.8002], ["O", 0.4763, 0.3048, 0.6484], ["O", 0.0475, 0.3698, 0.6309], ["O", 0.1805, 0.3843, 0.9634], ["O", 0.4781, 0.991, 0.5986], ["O", 0.4697, 0.1589, 0.7729], ["B", 0.228, 0.5113, 0.9511], ["B", 0.3879, 0.3461, 0.6576], ["B", 0.1039, 0.6497, 0.7195], ["O", 0.6071, 0.5291, 0.8819], ["O", 0.2663, 0.2919, 0.7281], ["O", 0.2401, 0.5637, 0.6733], ["O", 0.1768, 0.967, 0.7262], ["O", 0.9102, 0.334, 0.6696], ["O", 0.2824, 0.508, 0.7167], ["B", 0.8334, 0.7171, 0.7434], ["O", 0.2035, 0.9882, 0.6395], ["B", 0.2251, 0.6781, 0.6748], ["O", 0.2657, 0.9274, 0.9165], ["B", 0.8386, 0.5091, 0.5992], ["Nb", 0.8807, 0.2703, 0.8898], ["B", 0.0807, 0.8436, 0.7374], ["B", 0.3116, 0.8441, 0.9041], ["B", 0.7, 0.9327, 0.6193], ["O", 0.2689, 0.6428, 0.5989], ["O", 0.5703, 0.7751, 0.8132], ["O", 0.1637, 0.8435, 0.8485], ["B", 0.6477, 0.0105, 0.7561], ["B", 0.6204, 0.4479, 0.9509], ["O", 0.5644, 0.0537, 0.744], ["O", 0.9942, 0.9745, 0.9642], ["O", 0.7609, 0.7521, 0.8292], ["O", 0.1751, 0.3269, 0.5992], ["B", 0.5865, 0.0005, 0.903], ["O", 0.9861, 0.548, 0.5953], ["O", 0.9875, 0.8999, 0.8126], ["O", 0.0923, 0.9049, 0.682], ["O", 0.5066, 0.2158, 0.7276], ["B", 0.8374, 0.1672, 0.7287], ["O", 0.9568, 0.853, 0.6433]]}, "definitions": "The barrier for holes is the channel's valence edge less the insulator's, and that for electrons is the insulator's conduction edge less the channel's. By our own rule, the glass's valence edge passes over one filled level for every 20 anions, which in oxides usually puts it 0.2 to 0.7 eV under the highest, and with nitrogen can put it further. Its conduction edge passes over up to as many empty levels that are spread over fewer than ten atoms.", "run_times": ["r²SCAN and HSE06 on the channel's crystal (4 atoms): 11 s on 16 vCPUs (Intel Xeon).", "melt, quench and vibrations of the glass with PET-MAD, 6 runs (130 atoms): 2,353 to 3,696 s each on 4 vCPUs (AMD EPYC).", "r²SCAN relaxation of the glass in the DFT code, 6 runs (130 atoms): 389 to 1,082 s each on 16 vCPUs (AMD EPYC, Intel Xeon).", "levels of the glass in the DFT code, once with HSE06 and twice with dielectric-dependent PBE0, 6 runs (130 atoms): 243 to 851 s each on 16 vCPUs (AMD EPYC, Intel Xeon).", "melt and quench of the insulator on the channel with PET-MAD, 10 runs (307 atoms): 897 to 2,189 s each on 16 vCPUs (AMD EPYC, Intel Xeon).", "r²SCAN relaxation of the stack in the DFT code, 10 runs (397 atoms): 556 to 1,227 s each on 16 vCPUs (AMD EPYC, Intel Xeon)."]}